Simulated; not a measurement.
{"material": "amorphous In₁₄Sn₈Se₇₈", "family": "selector and phase-change alloys", "design": {"base": "Se", "second": "Sn", "second_percent": 8, "third": "In", "third_percent": 14, "fourth": null, "fourth_percent": 0}, "nominal_atomic_percent": {"In": 14.0, "Se": 78.0, "Sn": 8.0}, "method": "One cell of this glass, which learned potentials quenched from the melt and DFT then relaxed. One cell's values scatter about the glass's. The melts were cooled under a load, which was chosen to bring six trial glasses near their measured densities. So fast a quench leaves more disorder than a real glass has, and the composition may really crystallise or unmix. VASP then calculated the cells in r²SCAN+rVV10 at one k-point, without spin. A cell counts as relaxed if no force is over 0.15 eV/Å. A learned potential proposes how the ions follow a strain or a field, and directions in which it slides are pinned. That can leave one cell's modulus a fifth too high. The moduli are Voigt's averages, an upper bound. Neighbours are counted within 0.4 Å of the sum of their covalent radii but not across four-membered rings, and their means are over the atoms. The mean bond length averages each kind of bond's median. The formation energy is from the elements' crystals and molecules, whose runs had their own cutoff and k-meshes, with no correction. The electrons' responses are plain r²SCAN's. The spectrum is of independent electrons on a finer mesh, with the empty bands raised by HSE06's shift. Tauc's line is fitted where α is 100,000 to 400,000 per cm. The index is at 1550 nm, from that spectrum alone. The index leaves out the defects' absorption, below the Tauc gap or under 0.25 eV in r²SCAN. A nearly gapless cell's index can be a fifth from the others'.", "check_against_measurements": {"summary": "Against measurements on chalcogenide films and glasses, this method's mean error, and its root-mean-square error in a change, were: density 3% low and 4% (32 cases, and 1 with no value); Young's modulus 14% low and 20% (32 cases); index 7% high and 11% (18 cases); dielectric constant κ 4% high and 24% (8 cases, and 2 with no value); Tauc gap 22% low and 29% (27 cases). Over amorphous materials of all sorts, they were 1% high and 2% for 50 bond lengths, and 1% high and 13% for 53 coordination numbers. Between like materials the Tauc gap did no better than predicting no change. There were too few cases to judge dielectric constant κ. No formation energy or thermal conductivity was compared.", "properties": {"density": {"bar": "met", "least_change_taken_as_resolved": "10%"}, "Young's modulus": {"bar": "missed, with an error in a change of 20%, against a bar of 13% and 44% for predicting no change", "least_change_taken_as_resolved": "22%"}, "refractive index": {"bar": "missed, with an error in a change of 11%, against a bar of 3.5% and 22% for predicting no change", "least_change_taken_as_resolved": "13%"}, "mean bond length": {"bar": "missed, with an error in a change of 2.7% among films, against a bar of 2% and 22% for predicting no change", "least_change_taken_as_resolved": "4%"}, "mean coordination number": {"bar": "missed, with an error in a change of 13% (15% among films), against a bar of 10% and 69% for predicting no change", "least_change_taken_as_resolved": "17%"}}, "failed": {"Tauc gap, between like materials": "an error in a change of 29%, against a bar of 9% and 24% for predicting no change"}}, "atoms_in_the_cell": {"In": 14, "Se": 78, "Sn": 8}, "density_g_per_cm3": 4.982, "youngs_modulus_gpa": 21.587, "mean_coordination": 2.88, "mean_bond_length_angstrom": 2.581, "formation_energy_ev_per_atom": -0.225, "bulk_modulus_gpa": 15.544, "shear_modulus_gpa": 8.509, "failures": [], "structure_from_the_learned_potential": {"cubic_cell_side_angstrom": 14.176, "positions_angstrom": {"In": [[4.191, 11.26, 2.25], [10.899, 9.416, 4.428], [7.342, 0.619, 6.526], [5.754, 12.29, 8.791], [6.592, 4.205, 5.498], [3.344, 5.913, 6.174], [9.925, 2.676, 5.033], [9.153, 11.686, 7.934], [0.932, 4.27, 8.732], [8.047, 10.414, 1.984], [6.069, 6.593, 0.226], [2.151, 8.008, 14.016], [3.653, 4.888, 2.577], [4.323, 3.475, 11.668]], "Se": [[13.186, 0.429, 13.336], [13.784, 4.002, 1.895], [10.377, 11.662, 2.968], [5.594, 8.934, 1.363], [2.196, 7.725, 7.763], [0.693, 9.218, 5.971], [9.049, 12.778, 5.536], [2.89, 7.098, 3.715], [4.066, 0.899, 2.597], [1.651, 9.7, 1.821], [11.951, 7.023, 4.187], [1.989, 12.321, 7.543], [5.996, 11.455, 11.419], [8.104, 10.594, 11.125], [0.668, 13.529, 2.378], [7.298, 8.352, 10.77], [6.41, 0.694, 14.028], [7.307, 0.598, 11.75], [13.781, 12.341, 12.676], [11.576, 9.437, 11.902], [9.246, 7.496, 9.869], [0.579, 4.784, 6.139], [3.206, 9.532, 12.242], [6.981, 10.214, 7.597], [11.908, 14.174, 9.372], [13.9, 9.235, 11.55], [13.443, 10.569, 4.371], [3.624, 12.344, 14.036], [7.557, 1.923, 4.249], [14.159, 6.731, 13.422], [7.902, 13.849, 8.952], [0.529, 10.516, 9.69], [10.769, 9.469, 7.078], [11.961, 1.001, 2.154], [3.866, 7.62, 10.994], [13.493, 5.737, 10.059], [11.275, 11.924, 9.558], [9.445, 4.462, 8.351], [10.366, 2.431, 7.624], [5.141, 2.69, 0.006], [6.286, 5.063, 10.972], [4.055, 3.647, 4.987], [3.255, 12.043, 9.46], [10.288, 5.931, 6.744], [0.887, 2.303, 10.458], [4.156, 8.44, 8.869], [10.68, 7.267, 11.722], [3.592, 5.765, 14.126], [4.443, 10.083, 4.724], [13.19, 12.385, 5.823], [9.791, 0.526, 1.702], [6.59, 12.458, 2.649], [6.629, 2.921, 7.845], [0.961, 0.248, 7.833], [7.643, 5.271, 12.866], [10.494, 7.952, 1.169], [10.539, 4.152, 0.933], [4.423, 1.1, 10.528], [2.726, 13.387, 3.551], [5.921, 6.771, 6.235], [8.915, 2.592, 0.603], [9.124, 13.438, 12.451], [1.764, 2.989, 2.32], [11.691, 11.399, 0.991], [8.096, 9.065, 4.242], [12.148, 1.59, 4.465], [3.523, 4.766, 8.836], [12.441, 7.244, 8.613], [5.181, 13.353, 6.192], [12.533, 9.276, 1.21], [2.384, 1.65, 6.594], [10.815, 3.246, 11.509], [13.899, 6.297, 1.557], [9.052, 9.239, 14.094], [12.164, 3.687, 13.37], [1.746, 3.734, 12.129], [9.079, 5.157, 4.816], [6.344, 5.483, 2.617]], "Sn": [[13.447, 6.973, 6.226], [5.501, 7.779, 3.828], [6.722, 11.427, 5.221], [11.149, 0.721, 11.746], [2.66, 1.316, 0.249], [12.97, 10.66, 7.785], [1.212, 11.85, 0.447], [4.184, 2.333, 8.329]]}}, "structure_relaxed_by_dft": {"cubic_cell_side_angstrom": 14.27, "positions_angstrom": {"In": [[4.165, 11.251, 2.221], [11.728, 9.678, 4.152], [7.448, 0.639, 6.504], [5.859, 12.454, 8.458], [6.588, 4.25, 5.508], [3.272, 5.832, 6.167], [10.03, 2.871, 5.132], [9.326, 11.695, 7.744], [0.876, 4.367, 8.858], [8.022, 10.206, 2.002], [6.156, 6.576, 0.243], [2.253, 8.096, 14.108], [3.729, 4.896, 2.611], [4.385, 3.578, 11.685]], "Se": [[13.21, 0.371, 13.397], [13.92, 4.063, 1.782], [10.369, 11.637, 2.93], [5.543, 8.918, 1.368], [2.058, 7.63, 7.902], [0.9, 9.122, 6.127], [9.077, 12.857, 5.41], [2.902, 7.103, 3.757], [4.172, 0.884, 2.345], [1.617, 9.739, 1.871], [12.134, 7.081, 4.135], [2.264, 12.203, 7.937], [6.018, 12.337, 12.26], [7.504, 10.609, 12.313], [0.699, 13.725, 2.246], [7.026, 8.712, 10.886], [6.153, 0.622, 14.15], [7.391, 0.319, 11.94], [13.832, 12.404, 12.707], [11.619, 9.491, 12.1], [9.033, 8.287, 9.751], [0.529, 4.755, 6.215], [3.386, 9.662, 12.38], [7.071, 10.266, 7.574], [11.9, 14.089, 9.326], [13.873, 9.177, 11.48], [14.051, 10.952, 4.422], [3.53, 12.311, 14.088], [7.683, 2.022, 4.279], [0.082, 6.834, 13.428], [8.039, 13.85, 8.929], [0.503, 10.704, 9.892], [10.98, 9.604, 6.727], [12.013, 1.062, 2.251], [3.733, 7.682, 11.036], [13.295, 5.749, 10.002], [11.296, 11.825, 9.542], [9.415, 4.673, 8.428], [10.447, 2.656, 7.745], [5.184, 2.8, 14.226], [6.334, 5.203, 11.008], [4.045, 3.552, 4.983], [3.721, 12.024, 9.782], [10.13, 6.197, 6.844], [0.71, 2.472, 10.669], [4.044, 8.461, 8.899], [10.492, 7.531, 11.439], [3.647, 5.781, 14.242], [4.413, 10.171, 4.755], [13.624, 12.484, 6.159], [9.881, 0.434, 1.79], [6.634, 12.393, 2.53], [6.667, 2.904, 7.868], [1.323, 0.043, 8.435], [7.713, 5.304, 12.894], [10.711, 7.69, 1.135], [10.586, 4.064, 0.878], [4.439, 1.16, 10.627], [2.779, 13.552, 3.397], [5.815, 6.757, 6.337], [8.962, 2.511, 0.673], [9.337, 13.433, 12.647], [1.79, 3.011, 2.211], [11.639, 11.385, 0.889], [8.039, 9.011, 4.324], [12.221, 1.68, 4.551], [3.527, 4.779, 8.886], [12.548, 7.474, 8.589], [5.261, 13.456, 6.056], [12.574, 9.327, 1.273], [2.352, 1.45, 6.872], [10.791, 3.142, 11.507], [14.079, 6.356, 1.456], [9.093, 8.895, 0.03], [12.178, 3.647, 13.322], [1.806, 3.845, 12.272], [9.087, 5.337, 4.867], [6.407, 5.541, 2.685]], "Sn": [[13.534, 6.981, 6.216], [5.547, 7.855, 3.921], [6.786, 11.4, 5.101], [11.255, 0.642, 11.698], [2.624, 1.525, 0.028], [13.206, 10.507, 7.832], [1.116, 11.877, 0.452], [4.231, 2.347, 8.388]]}}, "run_times": ["melt and quench on a learned NEP in LAMMPS, and an anneal on PET-MAD-S 1.6, 6 runs (100 atoms): 697 to 1,232 s each on 4 vCPUs (AMD EPYC, Intel Xeon).", "r²SCAN+rVV10 relaxation in VASP, 6 runs (100 atoms): 477 to 1,571 s each on 16 vCPUs (AMD EPYC, Intel Xeon).", "r²SCAN response to a field in VASP, with no result, 3 runs: 59 to 88 s each on 16 vCPUs (Intel Xeon).", "r²SCAN+rVV10 elastic constants in VASP, 6 runs (100 atoms): 654 to 1,434 s each on 16 vCPUs (AMD EPYC, Intel Xeon).", "HSE06 levels in VASP, 4 runs (100 atoms): 180 to 1,127 s each on 16 vCPUs (AMD EPYC, Intel Xeon).", "r²SCAN optical spectrum in VASP, 4 runs (100 atoms): 410 to 989 s each on 16 vCPUs (AMD EPYC, Intel Xeon).", "r²SCAN response to a field in VASP (100 atoms): 2,249 s on 16 vCPUs (AMD EPYC).", "r²SCAN+rVV10 force constants in VASP (100 atoms): 629 s on 16 vCPUs (AMD EPYC)."]}